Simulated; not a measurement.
{"formula": "MgMnFeO4", "space_group": "P4_122", "property": "Bader charges", "method": {"name": "r²SCAN+U (U = 1.7 eV on Mn and 2.5 eV on Fe), with Bader's analysis of the density", "program": "our DFT code", "known_error": "In our tests on over 100 crystals, our DFT code's and VASP's mean charges of an element differed by 0.01 e in the median, and by about 0.3 e at most, in perchlorates, where our DFT code's match a calculation with all the electrons."}, "notes": ["Sites are numbered by element in the order of the structure's list, and are given only where an element's atoms differ by 0.05 e or more.", "A Bader charge is not an oxidation state: in a salt it's usually smaller, and in an alloy it also counts how the atoms share the space.", "Our own script averages the atoms' charges, and gives any maximum of the density on a bond between two like atoms of a non-metal or metalloid to those atoms.", "The remaining notes are on the crystal's structure and ground state.", "In our tests on oxides, the gap in r²SCAN with a U missed measured ones by 0.5 eV on average, and was about as often too wide as too narrow.", "r²SCAN+U can choose the wrong magnetic order, or give one to a crystal that really has none."], "values": {"mean_charges_e": {"Mg": 1.75, "Mn": 1.84, "Fe": 1.82, "O": -1.35}, "charges_of_unlike_sites_e": {"O1": -1.38, "O2": -1.32}, "mean_basin_volumes_Å3": {"Mg": 4.5, "Mn": 7.6, "Fe": 9.6, "O": 13.0}}, "structure": {"cell": {"a": 5.807, "c": 8.731}, "sites": [["Mg", "4a", 0, 0.2469, 0], ["Mn", "4b", 0.5, 0.2445, 0], ["Fe", "4c", 0.256, 0.256, 0.375], ["O", "8d", 0.013, 0.2607, 0.7546], ["O", "8d", 0.2614, 0.4807, 0.9971]], "relaxed_in": "r²SCAN+U (U = 1.7 eV on Mn and 2.5 eV on Fe)", "starting_structure": "a calculated one from the Open Quantum Materials Database"}, "ground_state": {"method": "r²SCAN+U", "program": "our DFT code", "energy_above_hull_meV_per_atom": 6, "magnetic_order": "ferrimagnetic"}, "run_times": {"this_property": ["Our DFT code, r²SCAN+U single point with Bader charges (28 atoms, 150 k-points, spin-polarised): 47 s on 16 vCPUs (AMD EPYC)."]}}